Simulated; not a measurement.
{"formula": "WMoTe3Se", "space_group": "P-6m2", "property": "relaxed structure and formation energy", "method": {"name": "r²SCAN+rVV10", "program": "our DFT code", "known_error": "On layered crystals in our tests, it missed measured formation enthalpies by 0.08 eV per atom and volumes by 1.9% on average. Its competing phases and elements may have used any of our builds. Put on one zero, their energies agreed within 0.13 meV per atom in nine of ten, but about one magnetic run in fifty ended in another state."}, "notes": ["A learned potential took the relaxation's first steps, and DFT finished it. No distortion of lower symmetry was looked for, except any that an order of spins or orbitals brings, so the crystal may be unstable against one.", "The values with spin–orbit coupling rest on a further run, with no atom moved. All the others leave it out. In our tests on six compounds, our DFT code and VASP differed by 0.01 eV per atom on average in the coupling's effect on the formation energy.", "The hull is built from a list of measured and predicted phases of these elements, in the same method. Most of those were relaxed by a learned potential and then loosely by DFT, which in a few left the potential's cell as it was.", "In our tests the cohesive energies of 22 transition metals missed by 0.4 eV per atom on average, and a compound carries its elements' errors in proportion.", "A label such as W1 counts that element's sites, in the structure's order.", "The formation energy is relative to bcc W, bcc Mo, trigonal Te and trigonal Se.", "Its two gaps alone don't show whether spin–orbit coupling has inverted the bands.", "With spin–orbit coupling a gap in r²SCAN+rVV10 is usually too narrow, unless the bands are inverted, so it needn't be nearer the real one than the gap without."], "caution": "Some of these results are doubtful; see the notes after them.", "values": {"formation_energy_eV_per_atom": -0.301, "energy_above_hull_meV_per_atom": 34, "cohesive_energy_eV_per_atom": 4.4, "band_gap_eV": 0.42, "gap_is_direct": true, "least_direct_gap_eV": 0.42, "density_g_per_cm3": 8.44, "volume_Å3_per_atom": 24.32, "magnetic_order": "none", "formation_energy_with_spin_orbit_eV_per_atom": -0.283, "band_gap_with_spin_orbit_eV": 0.18, "least_direct_gap_with_spin_orbit_eV": 0.18, "dimensions_of_bonding": 2, "is_polar": false, "nearest_neighbours_Å": {"W–Se": 2.57, "Mo–Te": 2.71, "W–Te": 2.71}, "neighbours": {"W1": "6 Se at 2.57 Å and 6 W at 3.47 Å [WSe₆ trigonal prism]", "W2": "6 Te at 2.71 Å and 6 W at 3.47 Å [WTe₆ trigonal prism]", "Mo": "6 Te at 2.71 Å [MoTe₆ trigonal prism]", "Te1 and Te2": "3 Mo at 2.71 Å", "Te3": "3 W at 2.71 Å", "Se": "3 W at 2.57 Å"}, "shortest_distances_of_other_pairs_Å": {"Mo–Mo": 3.47}, "lowest_mixture_of_other_formulas": [{"formula": "MoTe2", "space_group": "P6_3/mmc", "share_of_atoms": 0.5, "formation_energy_eV_per_atom": -0.306, "structure_is_from": "the Materials Project"}, {"formula": "WSe2", "space_group": "P6_3/mmc", "share_of_atoms": 0.25, "formation_energy_eV_per_atom": -0.614, "structure_is_from": "the Materials Project"}, {"formula": "WTe2", "space_group": "Pmn2_1", "share_of_atoms": 0.25, "formation_energy_eV_per_atom": -0.115, "structure_is_from": "the Materials Project"}], "energy_above_that_mixture_meV_per_atom": 34}, "structure": {"cell": {"a": 3.474, "c": 27.927}, "sites": [["W", "1a", 0, 0, 0], ["W", "1b", 0, 0, 0.5], ["Mo", "2h", "1/3", "2/3", 0.2433], ["Te", "2g", 0, 0, 0.1782], ["Te", "2g", 0, 0, 0.3085], ["Te", "2h", "1/3", "2/3", 0.4346], ["Se", "2h", "1/3", "2/3", 0.0576]], "relaxed_in": "r²SCAN+rVV10", "before_relaxation": {"source": "a calculated one from the Alexandria database", "space_group": "P-6m2", "cell": {"a": 3.493, "c": 29.516}, "sites": [["W", "1a", 0, 0, 0], ["W", "1b", 0, 0, 0.5], ["Mo", "2h", "1/3", "2/3", 0.2455], ["Te", "2g", 0, 0, 0.1834], ["Te", "2g", 0, 0, 0.3076], ["Te", "2h", "1/3", "2/3", 0.4375], ["Se", "2h", "1/3", "2/3", 0.055]]}}, "notes_on_the_results": {"notes": ["With a gap as narrow as this crystal's, r²SCAN+rVV10 can put the wrong valley lowest, as it does in Ge.", "Through its 6 Se, W1 shares edges with 6 W. Through its 6 Te, W2 shares edges with 6 W. Through its 6 Te, Mo shares edges with 6 Mo.", "The strongest bonds, judged by their lengths, form layers, and the shortest contact between those is Te–Se at 3.92 Å.", "Another structure of this formula, one from the Materials Project in space group P3m1, lies 20 meV per atom above the crystal.", "No moments survive from a start with parallel spins.", "The band gap is direct, at K.", "In r²SCAN+rVV10, a gap as narrow as this crystal's is often half the real one, or less."]}, "run_times": {"relaxation_and_ground_state": ["The learned potential PET-MAD, first guess at the structure, which DFT may not use (12 atoms): 15 s on 4 vCPUs (AMD EPYC).", "Our DFT code, r²SCAN+rVV10 single point, 3 runs (12 atoms): from 11 s (49 k-points) to 27 s (216 k-points) on 4 vCPUs (AMD EPYC), summing to 59 s.", "Our DFT code, r²SCAN+rVV10 relaxation (12 atoms, 64 k-points, 7 steps): 30 s on 4 vCPUs (AMD EPYC).", "Our DFT code, r²SCAN+rVV10 relaxation (12 atoms, 242 k-points, 2 steps): 11 s on 16 vCPUs (AMD EPYC).", "Our DFT code, r²SCAN+rVV10 single point with band energies (12 atoms, 162 k-points, bands at 62 k-points): 14 s on 16 vCPUs (AMD EPYC).", "Our DFT code, r²SCAN+rVV10 single point with band energies (12 atoms, 162 k-points, bands at 4 k-points): 20 s on 4 vCPUs (AMD EPYC).", "Our DFT code, r²SCAN+rVV10+SOC single point with band energies, 2 runs (12 atoms, 49 k-points): 15 s (bands at 9 k-points) and 16 s (with a search for the band edges over many further k-points) on 16 vCPUs (AMD EPYC).", "Together these used 23 vCPU-minutes."]}}